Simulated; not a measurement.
{"formula": "Y3Fe5O12", "space_group": "Ia-3d", "property": "band gap and magnetic moments under pressure", "method": {"name": "r²SCAN+U (U = 2.5 eV on Fe), from cells of slightly less and more volume with the shape and atoms relaxed, at 0 K", "program": "dft", "known_error": "In our tests of r²SCAN on nine mostly stiff crystals without moments, the gap's dE/d ln V was on average 1.0 eV from the measured one and its dE/dP 7 meV per GPa, though a soft crystal's error per GPa can be many times that, and those tests say nothing of a magnet's slopes."}, "notes": ["The remaining notes are on the crystal's structure and ground state.", "In our tests on oxides, the gap in r²SCAN with a U missed measured ones by 0.5 eV on average, and was about as often too wide as too narrow.", "r²SCAN+U can choose the wrong magnetic order, or give one to a crystal that really has none."], "structure": {"cell": {"a": 12.393}, "sites": [["Y", "24c", 0.125, 0, 0.25], ["Fe", "16a", 0, 0, 0], ["Fe", "24d", 0.375, 0, 0.25], ["O", "96h", 0.0268, 0.0569, 0.6507]], "relaxed_in": "r²SCAN+U (U = 2.5 eV on Fe)", "starting_structure": "a measured one from the Crystallography Open Database"}, "values": {"gap_slope_with_pressure_meV_per_GPa": -7.0, "gap_slope_with_log_volume_eV": 1.15, "least_direct_gap_slope_with_log_volume_eV": 1.89, "log_moment_slope_with_log_volume": 0.1, "hydrostatic_bulk_modulus_GPa": 165}, "measured": ["Measured: bulk modulus 161.5 GPa (garnet, single crystal, 296 K, from single-crystal stiffnesses).", "Measured: bulk modulus 163.1 GPa (garnet, single crystal, 298 K, from single-crystal stiffnesses).", "Measured: bulk modulus 163.97 GPa (garnet, cubic, 293 K, adiabatic, from single-crystal elastic constants, ultrasonic pulse)."], "ground_state": {"method": "r²SCAN+U", "program": "dft", "energy_above_hull_meV_per_atom": 0, "band_gap_eV": 2.24, "magnetic_order": "ferrimagnetic"}, "notes_on_the_results": {"notes": ["With 2% less and more volume (steps of 0.02 in ln V), and the shape and atoms relaxed, in the same magnetic order, the pressure changes by +3.46 and −3.15 GPa, which is a bulk modulus of 165 GPa.", "The r²SCAN+U gap changes by −25 meV when squeezed and by +21 meV when stretched, so dE/d ln V is 1.15 eV and dE/dP is −7.0 meV per GPa.", "The least direct gap changes by −40 meV when squeezed and by +35 meV when stretched, so its dE/d ln V is 1.89 eV and its dE/dP is −11.4 meV per GPa.", "The integral of the spin density's size, which is 1.12 μB per atom, changes by −0.20% when squeezed and by +0.19% when stretched, so d ln m/d ln V is 0.10. The net moment doesn't change."]}, "run_times": {"this_property": ["r²SCAN+U relaxation in a fixed cell, 3 runs (80 atoms, 4×4×4 k-mesh, spin-polarised): from 59 s (2 steps) to 1.7 min (4 steps) on 16 vCPUs (AMD EPYC), summing to 4.2 min.", "r²SCAN+U single point with band energies, 6 runs (80 atoms, 4×4×4 k-mesh, bands at 16 k-points, spin-polarised): 56 to 71 s each on 16 vCPUs (AMD EPYC), summing to 6.5 min.", "Together these used 2.8 vCPU-hours."]}}